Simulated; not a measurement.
{"formula": "Hf3Ti3In2", "space_group": "Immm", "property": "altermagnetism and spin splitting", "method": {"name": "r²SCAN", "program": "dft", "known_error": "Its classing of a given order agreed with a second analysis for all 137 antiferromagnets in our tests, so it is as sure as the calculated order and structure."}, "notes": ["The values leave out spin–orbit coupling."], "caution": "The crystal's structure or ground state is in some doubt; see the notes after the results.", "values": {"is_altermagnet": false, "largest_spin_moment_within_a_sphere_μB": 0.78}, "structure": {"cell": {"a": 4.158, "b": 4.339, "c": 18.001}, "sites": [["Hf", "2a", 0, 0, 0], ["Hf", "4j", 0.5, 0, 0.3783], ["Ti", "2c", 0.5, 0.5, 0], ["Ti", "4j", 0.5, 0, 0.1217], ["In", "4i", 0, 0, 0.2496]], "relaxed_in": "r²SCAN", "starting_structure": "a calculated one from the Alexandria database"}, "ground_state": {"method": "r²SCAN", "program": "dft", "energy_above_hull_meV_per_atom": 62, "magnetic_order": "antiferromagnetic"}, "notes_on_the_results": {"notes": ["In the calculated order, spins are opposed in all of the Ti1–Ti2 pairs at 3.08 Å and in all of the Ti1–Ti1 pairs at 4.16 Å. An element's sites are numbered as they come in the structure. The real crystal's pattern can be another.", "It isn't an altermagnet, since a translation takes one spin's atoms to the other's, which makes the two spins' bands the same at every k-point. None of the orders that were searched is one.", "The remaining notes are on the crystal's structure and ground state.", "Only some starts reach its moments, and DFT often gives such a metal moments that the real one lacks, so this one's may not be real."]}}